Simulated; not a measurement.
{"formula": "La2Ni4AuSn3", "space_group": "P-4m2", "property": "electric field gradients and quadrupole couplings", "method": {"name": "r²SCAN", "program": "our DFT code", "known_error": "These runs use's own PAW data, which differ from the ground state's."}, "notes": ["The gradients are for atoms at rest. Vzz is the tensor's principal value of largest size. A coupling is the size of eQVzz/h, for the isotope's tabulated quadrupole moment Q (Stone, IAEA, INDC(NDS)-0833, 2021). A site's number counts its element's sites in the structure's order.", "Spin–orbit coupling is left out, which can move the gradients at and beside Au and Sn. In our tests it moved some heavy elements' by next to nothing, and Bi's in Bi₂Se₃ by over half."], "caution": "Some of these results are doubtful; see the notes after them.", "values": {"sites": {"La": {"Vzz_1e21_V_per_m2": -2.31, "asymmetry": 0.3, "isotope": "139La", "quadrupole_coupling_size_MHz": 11.5, "highest_NQR_line_MHz": 2.44}, "Ni1": {"Vzz_1e21_V_per_m2": 0.01}, "Ni2": {"Vzz_1e21_V_per_m2": 0.83, "asymmetry": 0.0, "isotope": "61Ni", "quadrupole_coupling_size_MHz": 3.24, "highest_NQR_line_MHz": 1.62}, "Ni3": {"Vzz_1e21_V_per_m2": -0.39, "asymmetry": 0.59, "isotope": "61Ni", "quadrupole_coupling_size_MHz": 1.53, "highest_NQR_line_MHz": 0.806}, "Au": {"Vzz_1e21_V_per_m2": 15.6, "asymmetry": 0.0, "Vzz_axis": "along c", "isotope": "197Au", "quadrupole_coupling_size_MHz": 207, "highest_NQR_line_MHz": 103}, "Sn1": {"Vzz_1e21_V_per_m2": -9.06, "asymmetry": 0.0}, "Sn2": {"Vzz_1e21_V_per_m2": 0.5, "asymmetry": 0.02}}}, "structure": {"cell": {"a": 4.458, "c": 10.043}, "sites": [["La", "2g", 0, 0.5, 0.2471], ["Ni", "1a", 0, 0, 0], ["Ni", "1b", 0.5, 0.5, 0], ["Ni", "2g", 0, 0.5, 0.6277], ["Au", "1c", 0.5, 0.5, 0.5], ["Sn", "1d", 0, 0, 0.5], ["Sn", "2g", 0, 0.5, 0.8771]], "relaxed_in": "r²SCAN", "starting_structure": "a calculated one from the Alexandria database"}, "ground_state": {"method": "r²SCAN", "program": "our DFT code", "energy_above_hull_meV_per_atom": 57, "magnetic_order": "none"}, "notes_on_the_results": {"notes": ["By Löwdin's projections in our DFT code, Au's d orbitals hold 9.65 electrons, and dxy + dx²−y² − (dxz + dyz)/2 − dz² is 0.00, with z along the axis of Vzz. These counts move charge from anions to cations, so they compare only between sites with like neighbours, and to about 0.03 electron. A positive imbalance makes Vzz more positive, but uneven p orbitals, which aren't counted, often outweigh it.", "The gradient at Au is less sure than the known error says. Those of linear gold(I) were 11 to 38% too small, and those of square-planar gold(III) up to 1.9 mm/s off, most of all where the measured one is near zero.", "The gradient at Ni1, Ni2 and Ni3 is less sure than the known error says. In our repeats of gradients over 0.3 × 10²¹ V/m² that passed our other checks, our DFT code's and VASP's sizes differed by over a quarter at 17 of 48 sites of Ni, against 4% of the sites of most other elements.", "At La, Ni1, Ni2, Ni3, Sn1 and Sn2, a coarser mesh of k-points may change the gradient by up to a quarter, or by 0.04 × 10²¹ V/m² where it is small.", "At Ni1 the asymmetry comes out as 0.00, and 61Ni's coupling and highest NQR line as 0.036 and 0.018 MHz. Only Vzz is given as a value, and it shows only that the gradient is near zero, since in a metal so small a one may be mostly the k-mesh's noise."]}, "run_times": {"this_property": ["Our DFT code, r²SCAN single point with electric field gradients (10 atoms, 1,960 k-points): 84 s on 4 vCPUs (Intel Xeon).", "Our DFT code, r²SCAN single point with electric field gradients on a coarser k-mesh as a check (10 atoms, 968 k-points): 2.2 min on 4 vCPUs (Intel Xeon).", "Our DFT code, r²SCAN single point (10 atoms, 432 k-points): 63 s on 4 vCPUs (AMD EPYC).", "Together these used 19 vCPU-minutes."]}}